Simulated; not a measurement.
{"formula": "Ca4GdO(BO3)3", "space_group": "Cm", "property": "relaxed structure and ground state", "method": {"name": "PBE", "program": "dft", "in_general": "The crystal is relaxed with density functional theory in a plane-wave PAW code, using PBE, a GGA functional, with spin. DFT starts from a learned potential's guess (PET-MAD or PET-OMat) where that lies near the starting structure, and from the starting structure too where the guess goes far. A few collinear magnetic orders are tried wherever a moment survives, and the relaxation keeps the starting symmetry unless such an order lowers it. All this is at 0 K, for perfectly ordered crystals, without zero-point energy, spin–orbit coupling, a Hubbard U or long-range dispersion forces."}, "structure": {"cell": {"a": 8.141, "b": 16.159, "c": 3.58, "beta": 101.3}, "sites": [["Ca", "4b", 0, 0.1129, 0], ["Ca", "4b", 0.1219, 0.3183, 0.3316], ["Gd", "2a", 0.3592, 0, 0.6756], ["B", "2a", 0.7338, 0, 0.3742], ["B", "4b", 0.3071, 0.1951, 0.7531], ["O", "2a", 0.1866, 0, 0.0949], ["O", "2a", 0.5595, 0, 0.2813], ["O", "4b", 0.1499, 0.1724, 0.5556], ["O", "4b", 0.3195, 0.4255, 0.4204], ["O", "4b", 0.325, 0.27, 0.9431], ["O", "4b", 0.4447, 0.1433, 0.7558]], "relaxed_in": "PBE", "starting_structure": "a measured one from the Crystallography Open Database", "before_relaxation": {"space_group": "Cm", "cell": {"a": 8.078, "b": 15.981, "c": 3.552, "beta": 101.26}, "sites": [["Ca", "4b", 0, 0.1127, 0], ["Ca", "4b", 0.1203, 0.3184, 0.3258], ["Gd", "2a", 0.3585, 0, 0.6737], ["B", "2a", 0.7347, 0, 0.3748], ["B", "4b", 0.3076, 0.1944, 0.7556], ["O", "2a", 0.1844, 0, 0.0949], ["O", "2a", 0.5609, 0, 0.2824], ["O", "4b", 0.151, 0.1724, 0.5591], ["O", "4b", 0.3196, 0.4254, 0.4227], ["O", "4b", 0.3275, 0.2684, 0.951], ["O", "4b", 0.4447, 0.143, 0.7518]]}}, "values": {"volume_Å3_per_atom": 12.83, "density_g_per_cm3": 3.67, "formation_energy_eV_per_atom": -2.979, "band_gap_eV": 3.31, "least_direct_gap_eV": 3.31, "magnetic_order": "antiferromagnetic", "net_spin_moment_μB_per_formula_unit": 0.0, "largest_atomic_spin_moment_μB": 6.78}, "measured": ["Measured at an unlisted temperature: a = 8.078 Å, b = 15.981 Å, c = 3.552 Å and β = 101.26° (Mougel et al., Journal of Materials Chemistry, 1998; COD 7209446). The relaxed volume is 2.7% larger. In the measured cell, the relaxed fractional coordinates put every atom within 0.04 Å of its measured place."], "notes_on_the_results": {"notes": ["Relaxed Ca₄GdO(BO₃)₃: space group Cm, 18 atoms in the primitive cell, 12.83 Å³ per atom, 3.67 g/cm³", "Neighbours: Ca1 has 6 O at 2.33 to 2.39 Å [CaO₆ octahedron, angles 80 to 101°]. Ca2 has 8 O (6 at 2.34 to 2.59 and 2 at 2.92 to 2.98 Å). Gd has 6 O at 2.25 to 2.44 Å [GdO₆ octahedron, angles 77 to 105°; 2 more O at 3.25 Å]. B1 and B2 have 3 O at 1.38 to 1.40 Å. O1 has 2 Gd at 2.25 and 2.27 Å and 2 Ca at 2.36 Å. O2 has 1 B at 1.39 Å and 2 Gd at 2.36 and 2.44 Å. O3 and O4 have 1 B at 1.38 Å and 3 Ca at 2.33 to 2.49 Å. O5 has 1 B at 1.38 Å and 4 Ca (3 at 2.35 to 2.59 and 1 at 2.92 Å). O6 has 1 B at 1.40 Å, 2 Ca at 2.36 and 2.37 Å and 1 Gd at 2.42 Å. The shortest Ca–B distance is 2.76 Å, Ca–Ca 3.58 Å, Gd–Gd 3.58 Å and Ca–Gd 3.82 Å.", "Formation energy: −2.979 eV per atom, from fcc Ca (space group Fm-3m), hcp Gd (space group P6_3/mmc, antiferromagnetic in PBE, unlike the real metal), α-rhombohedral B (space group R-3m) and O₂ molecules.", "Magnetism: antiferromagnetic, with no net moment. Spins are opposed in all of the Gd–Gd pairs at 3.58 Å. The spins form alternating (1 1 −1) layers, 3.4 Å apart. The moments within atomic spheres, whose radii are about 0.4 of each atom's shortest bond and so grow with it, are Gd ±6.78 μB.", "This is the lowest state found from seven collinear starts. On the structure relaxed from parallel spins, rougher runs with fewer k-points give the states these energies in meV per Gd, by the share of Gd–Gd pairs that are opposed: this order (all at 3.58 Å, all at 8.14 Å and half at 9.05 Å), −3.4; all at 3.58 Å, none at 8.14 Å and none at 9.05 Å, −3.4; all at 3.58 Å, none at 8.14 Å and all at 9.05 Å, −3.4; half at 3.58 Å, all at 8.14 Å and half at 9.05 Å, −1.7; parallel, 0. With the full k-points, and relaxed only where that promised a gain, this state lies 3.3 meV per Gd below parallel spins. Relaxing this order promised next to no gain, so its structure is the one to which the parallel start relaxed. The list leaves out further states, from 0.0 up.", "Band gap (PBE): 3.31 eV, direct. That is in the zone of the magnetic cell, which is twice as large as the crystal's primitive cell and folds its bands."]}, "run_times": {"this_calculation": ["PBE single point, 8 runs (spin-polarised): from 12 s (18 atoms, 24 k-points, light settings) to 59 s (18 atoms, 48 k-points) on 4 vCPUs, summing to 3.0 min.", "PBE single point, 4 runs (spin-polarised): from 16 s (36 atoms, 20 k-points, light settings) to 50 s (36 atoms, 96 k-points) on 16 vCPUs, summing to 1.7 min.", "PBE relaxation (18 atoms, 48 k-points, spin-polarised, 7 steps): 34 s on 16 vCPUs (AMD EPYC).", "PBE single point with band energies, 2 runs (36 atoms, 96 k-points, spin-polarised): 2.5 min (bands at 29 k-points) and 2.5 min (bands at 106 k-points) on 16 vCPUs.", "Together these used 2.1 vCPU-hours."]}}